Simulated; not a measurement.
{"formula": "BaO", "space_group": "P6_3/mmc", "property": "orbital make-up of the electronic states", "method": {"name": "r²SCAN, with Löwdin's projections of the states", "program": "our DFT code", "known_error": "In our tests on 61 crystals, our DFT code and VASP agreed within 0.05 eV on a centre and 1 point on a share nine times in ten, but another choice of orbitals often changes a share by 10 to 60% of itself, and typically moves a centre by 0.1 eV, or by 0.3 for an early metal's d and 0.7 for a metal's p."}, "notes": ["Our DFT code projects the states on free atoms' orbitals, made orthogonal by Löwdin's method, and our own script averages over energy, so counts and shares are approximate.", "A shell's centre is the mean energy of the middle 80% of its filled states, over all its element's atoms, and its marks are the means around their 10% and 90% points. Its count includes its share of the bonds, so a formally empty shell has one too.", "What a shell has below the lowest energy that is counted, as in the 2s bands of N, O and F, is left out, so its count can be short.", "Energies are from the valence-band top, and states are counted down to −12 eV, or −17 for Ba 5p. A shell may have gaps between its marks, so its centre is a mean and needn't be a level. Weight in a distant band can pull a mark far out, and the centre too.", "The shares of the highest filled and the lowest empty state are means over any states that are degenerate with them. Those within 0.3 eV can differ, since a flatter band nearby can outweigh that state.", "The rest of the states lies in shells that aren't named, such as most elements' outer s, or in no orbital, as between the atoms. Most metals' empty p shells aren't projected on, so their neighbours' counts and shares take in part of that weight.", "The empty d shell of Ba is projected on for the shares, and not for the counts.", "The d shell of Ba is wide enough to take in part of the neighbours' states, so its weight in the filled states can be too high.", "These states are calculated without spin–orbit coupling, which would split Ba 5p.", "The remaining notes are on the crystal's structure and ground state.", "The gap in r²SCAN is typically 20 to 30% too narrow, by our tests."], "structure": {"cell": {"a": 3.865, "c": 52.048}, "sites": [["Ba", "2a", 0, 0, 0], ["Ba", "2c", "1/3", "2/3", 0.25], ["Ba", "4e", 0, 0, 0.1252], ["Ba", "4f", "1/3", "2/3", 0.0626], ["Ba", "4f", "1/3", "2/3", 0.6874], ["O", "4e", 0, 0, 0.2184], ["O", "4f", "1/3", "2/3", 0.1563], ["O", "4f", "1/3", "2/3", 0.531], ["O", "4f", "1/3", "2/3", 0.5942]], "relaxed_in": "r²SCAN", "starting_structure": "a calculated one from the Materials Project"}, "values": {"filled_shells": {"Ba 5p": {"electrons_per_atom": 5.9, "centre_eV": -10.94, "lower_mark_eV": -11.6, "upper_mark_eV": -10.6}, "O 2p": {"electrons_per_atom": 5.5, "centre_eV": -0.8, "lower_mark_eV": -1.5, "upper_mark_eV": -0.2}}, "shares_within_0.3_eV_of_the_valence_band_top_percent": {"O 2p": 87, "Ba 5d": 6, "the rest": 8}, "shares_within_0.3_eV_of_the_conduction_band_bottom_percent": {"Ba 5d": 95, "O 2p": 2, "the rest": 3}, "shares_of_the_highest_filled_state_percent": {"O 2p": 90, "Ba 5d": 2, "the rest": 8}, "shares_of_the_lowest_empty_state_percent": {"Ba 5d": 96, "O 2p": 1, "the rest": 2}}, "ground_state": {"method": "r²SCAN", "program": "our DFT code", "energy_above_hull_meV_per_atom": 10, "magnetic_order": "none"}, "notes_on_the_results": {"notes": ["The highest energy at which Ba 5p holds most of the states is −10.40 eV, and the next band begins 8.55 eV above that.", "The remaining notes are on the crystal's structure and ground state.", "The crystal's relaxation began in space group Pbcm with 64 atoms in the primitive cell, and ended within 0.03 Å of the higher symmetry of space group P6_3/mmc.", "The crystal lies 10 meV per atom above another structure of this formula, a measured one (COD 9008599) in space group Fm-3m."]}, "run_times": {"this_property": ["Our DFT code, r²SCAN single point with density of states, 2 runs (32 atoms, 192 k-points, 867-point k-mesh for the density of states): 68 s to 3.0 min each on 16 vCPUs.", "Of these, the runs added for the analysis of the shells (methods run: r²SCAN) used 18 vCPU-minutes.", "Of these, the runs added for the analysis of the band edges (methods run: r²SCAN) used 49 vCPU-minutes.", "A calculation may also rest on runs that weren't added for it."]}}